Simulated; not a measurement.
{"formula": "TiOs", "space_group": "Pm-3m", "property": "relaxed structure and ground state", "method": {"name": "r²SCAN", "program": "dft", "spin_orbit_shift_from": {"band gap": "r²SCAN+SOC", "formation energy": "r²SCAN+SOC"}, "in_general": "The crystal is relaxed with density functional theory in a plane-wave PAW code, using r²SCAN, a meta-GGA functional, with spin. DFT starts from a learned potential's guess (PET-MAD or PET-OMat) where that lies near the starting structure, and from the starting structure too where the guess goes far. A few collinear magnetic orders are tried wherever a moment survives, and the relaxation keeps the starting symmetry unless such an order lowers it. All this is at 0 K, for perfectly ordered crystals, without zero-point energy, spin–orbit coupling, a Hubbard U or long-range dispersion forces."}, "structure": {"cell": {"a": 3.081}, "sites": [["Ti", "1a", 0, 0, 0], ["Os", "1b", 0.5, 0.5, 0.5]], "relaxed_in": "r²SCAN", "starting_structure": "a measured one from the Crystallography Open Database", "before_relaxation": {"space_group": "Pm-3m", "cell": {"a": 3.08}, "sites": [["Ti", "1a", 0, 0, 0], ["Os", "1b", 0.5, 0.5, 0.5]]}}, "values": {"volume_Å3_per_atom": 14.62, "density_g_per_cm3": 13.52, "formation_energy_eV_per_atom": -0.806, "cohesive_energy_eV_per_atom": 7.21, "band_gap_eV": 0.0, "formation_energy_with_spin_orbit_eV_per_atom": -0.796, "band_gap_with_spin_orbit_eV": 0.0, "magnetic_order": "none"}, "measured": ["Measured at an unlisted temperature: a = 3.080 Å (Russian Metallurgy, page 147, 1971; COD 1537945). The relaxed volume is 0.1% larger."], "notes_on_the_results": {"notes": ["Relaxed TiOs: space group Pm-3m, 2 atoms in the primitive cell, 14.62 Å³ per atom, 13.52 g/cm³", "Neighbours: Ti has 8 Os at 2.67 Å and 6 Ti at 3.08 Å. Os has 8 Ti at 2.67 Å and 6 Os at 3.08 Å.", "Formation energy: −0.806 eV per atom, from ω-Ti (space group P6/mmm, lower in r²SCAN than its usual form) and hcp Os (space group P6_3/mmc).", "Magnetism: no moments. No lower state came from starting with parallel spins.", "Band gap (r²SCAN): none, so it is a metal. Its electrons could fill whole bands, but these overlap the next by at least 1.36 eV. The density of states at the Fermi level, averaged over about 0.1 eV, is 0.16 per eV per atom.", "In r²SCAN it is a metal with spin–orbit coupling and without it. The coupling hardly changes the density of states at the Fermi level.", "In r²SCAN the coupling raises the formation energy by 0.010 eV per atom, to −0.796."]}, "run_times": {"this_calculation": ["r²SCAN single point, 4 runs (2 atoms): from 5 s (2,048 k-points, light settings) to 8 s (2,048 k-points, spin-polarised, light settings) on 4 vCPUs (Intel Xeon), summing to 26 s.", "r²SCAN relaxation, 2 runs (2 atoms, 4 steps): 5 s (3,456 k-points) and 13 s (6,750 k-points) on 4 vCPUs (Intel Xeon).", "r²SCAN single point with band energies (2 atoms, 1,458 k-points, bands at 231 k-points): 6 s on 4 vCPUs (Intel Xeon).", "r²SCAN single point with density of states (2 atoms, 4,394 k-points): 7 s on 4 vCPUs (Intel Xeon).", "r²SCAN+SOC single point with density of states (2 atoms, 4,394 k-points): 11 s on 4 vCPUs (Intel Xeon).", "Together these used 4.5 vCPU-minutes."]}}